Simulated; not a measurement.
{"formula": "Ho3AuO6", "space_group": "P-1", "property": "relaxed structure and formation energy", "method": {"name": "r²SCAN", "program": "our DFT code", "known_error": "On compounds of trivalent lanthanides with 4f in the core in our tests, it missed measured volumes by 1.5% and five formation enthalpies by 0.1 eV per atom on average. Its competing phases and elements may have used any of our builds. Put on one zero, their energies agreed within 0.13 meV per atom in nine of ten, but about one magnetic run in fifty ended in another state."}, "notes": ["A learned potential took the relaxation's first steps, and DFT finished it. No distortion of lower symmetry was looked for, except any that an order of spins or orbitals brings, so the crystal may be unstable against one.", "The values with spin–orbit coupling rest on a further run, with no atom moved. All the others leave it out.", "The hull is built from a list of measured and predicted phases of these elements, in the same method. Most of those were relaxed by a learned potential and then loosely by DFT, which in a few left the potential's cell as it was.", "A label such as Ho1 counts that element's sites, in the structure's order.", "The formation energy is relative to hcp Ho (taken without spin, though weak 5d moments would lower that metal by about 20 meV per atom in r²SCAN with 4f frozen), fcc Au and O₂ molecules.", "Our list of phases has no other structure of this formula, so none was compared.", "Ho is calculated as trivalent, with its 4f electrons held in the core, so their moment and levels are left out. Its PAW file is pslibrary's, regenerated with an added f projector that was set by agreement with VASP.", "Holding 4f in the core leaves false steps in formation energy from one lanthanide to the next. In our tests against measurement, and relative to La₂O₃, the sesquioxides in plain r²SCAN are bound too weakly by 0.4 eV for each Pr, 0.25 for Nd and 0.1 for Sm, and too strongly by up to 0.1 for Tb to Er and 0.2 for Tm. Gd's and Lu's, with 4f in the valence, are 0.15 and 0.2 too weak on that scale. The steps are smaller in alloys. The energy above the hull mostly cancels these steps. A frozen 4f shell overstates the lanthanides' contraction. In our r²SCAN tests against measured cells, insulators' volumes were typically 2% too large with Pr or Nd and 1 to 2% too small with Dy to Tm, against 0.5% too large with Y, La or Lu.", "The gap in r²SCAN is usually too narrow, but the 4f levels that are left out, above all Pr's and Tb's, can really lie inside a wide gap, and make the real one narrower still.", "Its values with spin–orbit coupling are our DFT code's without it, plus the changes that VASP finds in r²SCAN, since our DFT code can't add it with our PAW files that hold 4f electrons in the core."], "values": {"formation_energy_eV_per_atom": -3.059, "energy_above_hull_meV_per_atom": 0, "band_gap_eV": 2.29, "gap_is_direct": false, "least_direct_gap_eV": 2.42, "density_g_per_cm3": 9.85, "volume_Å3_per_atom": 13.28, "magnetic_order_without_4f_moments": "none", "formation_energy_with_spin_orbit_eV_per_atom": -3.054, "band_gap_with_spin_orbit_eV": 2.26, "least_direct_gap_with_spin_orbit_eV": 2.42, "dimensions_of_bonding": 3, "is_polar": false, "nearest_neighbours_Å": {"Au–O": 1.99, "Ho–O": 2.2}, "neighbours": {"Ho1": "6 O (2 at 2.25, 2 at 2.27 and 2 at 2.28 Å)", "Ho2": "7 O at 2.20 to 2.49 Å", "Au": "4 O (2 at 1.99 and 2 at 2.02 Å) [AuO₄ square, angles 86 to 94°]", "O1": "1 Au at 1.99 Å and 3 Ho (1 at 2.25, 1 at 2.30 and 1 at 2.31 Å)", "O2": "1 Au at 2.02 Å and 3 Ho (1 at 2.30, 1 at 2.32 and 1 at 2.49 Å)", "O3": "4 Ho at 2.20 to 2.31 Å"}, "shortest_distances_of_other_pairs_Å": {"Ho–Au": 3.18, "Ho–Ho": 3.55, "Au–Au": 3.55}, "lowest_mixture_of_other_formulas": [{"formula": "Ho2O3", "space_group": "Ia-3", "share_of_atoms": 0.5, "formation_energy_eV_per_atom": -3.946, "structure_is_from": "the Materials Project"}, {"formula": "HoAuO3", "space_group": "P2_1/m", "share_of_atoms": 0.5, "formation_energy_eV_per_atom": -2.113, "structure_is_from": "Alexandria"}], "energy_above_that_mixture_meV_per_atom": -30}, "structure": {"cell": {"a": 3.548, "b": 5.501, "c": 6.977, "alpha": 89.87, "beta": 77.18, "gamma": 88.74}, "sites": [["Ho", "1a", 0, 0, 0], ["Ho", "2i", 0.3884, 0.5313, 0.2638], ["Au", "1b", 0, 0, 0.5], ["O", "2i", 0.1289, 0.2017, 0.7128], ["O", "2i", 0.165, 0.6842, 0.6069], ["O", "2i", 0.4776, 0.2562, 0.0288]], "relaxed_in": "r²SCAN", "before_relaxation": {"source": "a calculated one, made by putting other elements into a structure from the Materials Project or the Crystallography Open Database and relaxing it with the learned potential PET-OMat", "space_group": "P-1", "cell": {"a": 3.578, "b": 5.546, "c": 7.036, "alpha": 89.71, "beta": 77.35, "gamma": 88.63}, "sites": [["Ho", "1a", 0, 0, 0], ["Ho", "2i", 0.3894, 0.5303, 0.263], ["Au", "1b", 0, 0, 0.5], ["O", "2i", 0.1262, 0.2015, 0.7137], ["O", "2i", 0.1633, 0.6828, 0.6073], ["O", "2i", 0.4772, 0.2565, 0.0285]]}}, "notes_on_the_results": {"notes": ["Through its 6 O, Ho1 shares edges with 6 Ho, and corners with 4 Ho (Ho–O–Ho 117 to 121°) and 2 Au. Through its 7 O, Ho2 shares edges with 7 Ho and 1 Au, and corners with 2 Ho and 3 Au. Through its 4 O, Au shares edges with 2 Ho, and corners with 8 Ho.", "The relaxed crystal is itself among the listed phases, one built by analogy with a form of Gd₃AuO₆.", "No moments survive from a start with parallel spins.", "The band gap is indirect, from the zone-boundary point k = (0.5, 0.5, 0.5) to the zone-boundary point k = (0, 0.5, 0). The least direct gap lies at the zone-boundary point k = (0, 0.5, −0.5). Here k is in the reciprocal axes of the conventional cell.", "In VASP's r²SCAN, the gap with spin–orbit coupling is 2.25 eV, against 2.27 eV without it."]}, "run_times": {"relaxation_and_ground_state": ["Our DFT code, r²SCAN single point (10 atoms, 84 k-points, spin-polarised): 21 s on 4 vCPUs (Intel Xeon).", "Our DFT code, r²SCAN single point (10 atoms, 330 k-points): 15 s on 16 vCPUs (Intel Xeon).", "Our DFT code, r²SCAN relaxation (10 atoms, 84 k-points, 5 steps): 8 s on 16 vCPUs (Intel Xeon).", "Our DFT code, r²SCAN single point with band energies (10 atoms, 72 k-points, bands at 198 k-points): 11 s on 16 vCPUs (Intel Xeon).", "Our DFT code, r²SCAN single point with band energies (10 atoms, 72 k-points, bands at 21 k-points): 12 s on 4 vCPUs (Intel Xeon)."]}}